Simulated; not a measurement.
{"series": "Ions by the loss of OH from Ti(NMe2)₃₋ₙ(OH)ₙ, in the gas", "what_changes": "the number of NMe2 ligands that OH replaces, n", "about": "These values are gathered from the members' own records, and the series may have further members that aren't given here. A pair of members is compared in the methods that have both. The methods disagree on it if two put it in opposite orders, each by more than any stated margin, and it's otherwise too close to tell if one is within that margin. Signs are counted likewise. A percentage is null where the mean size is within the margin. Agreement between methods doesn't show that they're right.", "quantities": [{"quantity": "the threshold at 0 K of dissociative attachment, with the electron on what is lost, in eV", "methods_and_checks": ["A threshold is the least energy that an electron has to bring for the parts at rest, with no barrier or resonance calculated, and a negative one means that the step gives out energy. Single points in PySCF, in a triple-zeta basis with diffuse functions (quadruple zeta for CCSD(T)), on ωB97X-D3(BJ) structures, with a shared spin–orbit shift and, unless the value is vertical, zero-point energy. A member may never have been made. Each ion has the lowest form that any start reached. Other isomers weren't searched for, and may lie lower. Thresholds of attachment aren't checked against measurements."], "members": [{"member": "e⁻ + Ti(NMe2)2(OH) → Ti(NMe2)2 + OH⁻", "ωB97M-V": 3.57, "PBE0-D3(BJ)": 3.52, "r²SCAN-D4": 3.56, "B2GP-PLYP-D3(BJ)": 3.57}, {"member": "e⁻ + Ti(NMe2)(OH)2 → Ti(NMe2)(OH) + OH⁻", "ωB97M-V": 3.56, "PBE0-D3(BJ)": 3.56, "r²SCAN-D4": 3.64, "B2GP-PLYP-D3(BJ)": 3.57, "CCSD(T)": 3.69}, {"member": "e⁻ + Ti(OH)3 → Ti(OH)2 + OH⁻", "ωB97M-V": 3.35, "PBE0-D3(BJ)": 3.38, "r²SCAN-D4": 3.5, "B2GP-PLYP-D3(BJ)": 3.32, "CCSD(T)": 3.45}], "agreement": {"margin": 0.05, "all methods": {"on_each_member's_sign": {"agree": 3, "disagree": 0}, "on_each_pair's_order": {"agree": 2, "disagree": 0, "too_close_to_tell": 1}}, "PBE0-D3(BJ) against ωB97M-V": {"on_each_member's_sign": {"agree": 3, "disagree": 0}, "on_each_pair's_order": {"agree": 2, "disagree": 0, "too_close_to_tell": 1}, "mean_difference": -0.00667, "mean_absolute_difference_as_percent_of_the_mean_size": 0.8, "mean_absolute_difference_in_changes_between_members_as_percent_of_their_mean_size": 36.4}, "r²SCAN-D4 against ωB97M-V": {"on_each_member's_sign": {"agree": 3, "disagree": 0}, "on_each_pair's_order": {"agree": 2, "disagree": 0, "too_close_to_tell": 1}, "mean_difference": 0.0733, "mean_absolute_difference_as_percent_of_the_mean_size": 2.3, "mean_absolute_difference_in_changes_between_members_as_percent_of_their_mean_size": 72.7}, "B2GP-PLYP-D3(BJ) against ωB97M-V": {"on_each_member's_sign": {"agree": 3, "disagree": 0}, "on_each_pair's_order": {"agree": 2, "disagree": 0, "too_close_to_tell": 1}, "mean_difference": -0.00667, "mean_absolute_difference_as_percent_of_the_mean_size": 0.4, "mean_absolute_difference_in_changes_between_members_as_percent_of_their_mean_size": 18.2}, "CCSD(T) against ωB97M-V": {"on_each_member's_sign": {"agree": 2, "disagree": 0}, "on_each_pair's_order": {"agree": 1, "disagree": 0}, "mean_difference": 0.115, "mean_absolute_difference_as_percent_of_the_mean_size": 3.3, "mean_absolute_difference_in_changes_between_members_as_percent_of_their_mean_size": 14.3}}}, {"quantity": "the threshold at 0 K of dissociative ionisation, in eV", "methods_and_checks": ["A threshold is the least energy that an electron has to bring for the parts at rest, with no barrier or resonance calculated, and a negative one means that the step gives out energy. Single points in PySCF, in a triple-zeta basis with diffuse functions (quadruple zeta for CCSD(T)), on ωB97X-D3(BJ) structures, with a shared spin–orbit shift and, unless the value is vertical, zero-point energy. A member may never have been made. Each ion has the lowest form that any start reached. Other isomers weren't searched for, and may lie lower. The check that follows covers only the members that are marked as within it. On 16 measured thresholds of dissociative ionisation (of halomethanes, three hydrides and three carbonyls), ωB97M-V is off by a mean of 0.25 eV (2.1%), which passes the limit of 3% that was set beforehand, as do its trends."], "members": [{"member": "e⁻ + Ti(NMe2)2(OH) → Ti(NMe2)2⁺ + OH + 2 e⁻", "ωB97M-V": 10.98, "PBE0-D3(BJ)": 10.83, "r²SCAN-D4": 10.95, "B2GP-PLYP-D3(BJ)": 10.97}, {"member": "e⁻ + Ti(NMe2)(OH)2 → Ti(NMe2)(OH)⁺ + OH + 2 e⁻", "ωB97M-V": 11.39, "PBE0-D3(BJ)": 11.28, "r²SCAN-D4": 11.4, "B2GP-PLYP-D3(BJ)": 11.41, "CCSD(T)": 11.61}], "agreement": {"margin": 0.05, "all methods": {"on_each_member's_sign": {"agree": 2, "disagree": 0}, "on_each_pair's_order": {"agree": 1, "disagree": 0}}, "PBE0-D3(BJ) against ωB97M-V": {"on_each_member's_sign": {"agree": 2, "disagree": 0}, "on_each_pair's_order": {"agree": 1, "disagree": 0}, "mean_difference": -0.13, "mean_absolute_difference_as_percent_of_the_mean_size": 1.2, "mean_absolute_difference_in_changes_between_members_as_percent_of_their_mean_size": 9.8}, "r²SCAN-D4 against ωB97M-V": {"on_each_member's_sign": {"agree": 2, "disagree": 0}, "on_each_pair's_order": {"agree": 1, "disagree": 0}, "mean_difference": -0.01, "mean_absolute_difference_as_percent_of_the_mean_size": 0.2, "mean_absolute_difference_in_changes_between_members_as_percent_of_their_mean_size": 9.8}, "B2GP-PLYP-D3(BJ) against ωB97M-V": {"on_each_member's_sign": {"agree": 2, "disagree": 0}, "on_each_pair's_order": {"agree": 1, "disagree": 0}, "mean_difference": 0.005, "mean_absolute_difference_as_percent_of_the_mean_size": 0.1, "mean_absolute_difference_in_changes_between_members_as_percent_of_their_mean_size": 7.3}}}, {"quantity": "the threshold at 0 K of dissociative attachment, with the electron on what remains, in eV", "methods_and_checks": ["A threshold is the least energy that an electron has to bring for the parts at rest, with no barrier or resonance calculated, and a negative one means that the step gives out energy. Single points in PySCF, in a triple-zeta basis with diffuse functions (quadruple zeta for CCSD(T)), on ωB97X-D3(BJ) structures, with a shared spin–orbit shift and, unless the value is vertical, zero-point energy. A member may never have been made. Each ion has the lowest form that any start reached. Other isomers weren't searched for, and may lie lower. Thresholds of attachment aren't checked against measurements."], "members": [{"member": "e⁻ + Ti(NMe2)2(OH) → Ti(NMe2)2⁻ + OH", "note": "In the reference determinant of B2GP-PLYP-D3(BJ), Ti(NMe2)2⁻ is a mixture of spins (⟨S²⟩ is 1.41, against 0.75 for a pure doublet), which makes B2GP-PLYP-D3(BJ) less sure.", "ωB97M-V": 4.88, "PBE0-D3(BJ)": 4.85, "r²SCAN-D4": 4.99, "B2GP-PLYP-D3(BJ)": 5.14}, {"member": "e⁻ + Ti(NMe2)(OH)2 → Ti(NMe2)(OH)⁻ + OH", "note": "In the reference determinant of CCSD(T), Ti(NMe2)(OH)⁻ is a mixture of spins (⟨S²⟩ is 1.08, against 0.75 for a pure doublet), which makes CCSD(T) and B2GP-PLYP-D3(BJ) less sure.", "ωB97M-V": 4.84, "PBE0-D3(BJ)": 4.86, "r²SCAN-D4": 5.03, "B2GP-PLYP-D3(BJ)": 5.07, "CCSD(T)": 4.98}], "agreement": {"margin": 0.05, "all methods": {"on_each_member's_sign": {"agree": 2, "disagree": 0}, "on_each_pair's_order": {"agree": 0, "disagree": 0, "too_close_to_tell": 1}}, "PBE0-D3(BJ) against ωB97M-V": {"on_each_member's_sign": {"agree": 2, "disagree": 0}, "on_each_pair's_order": {"agree": 0, "disagree": 0, "too_close_to_tell": 1}, "mean_difference": -0.005, "mean_absolute_difference_as_percent_of_the_mean_size": 0.5, "mean_absolute_difference_in_changes_between_members_as_percent_of_their_mean_size": null}, "r²SCAN-D4 against ωB97M-V": {"on_each_member's_sign": {"agree": 2, "disagree": 0}, "on_each_pair's_order": {"agree": 0, "disagree": 0, "too_close_to_tell": 1}, "mean_difference": 0.15, "mean_absolute_difference_as_percent_of_the_mean_size": 3.1, "mean_absolute_difference_in_changes_between_members_as_percent_of_their_mean_size": null}, "B2GP-PLYP-D3(BJ) against ωB97M-V": {"on_each_member's_sign": {"agree": 2, "disagree": 0}, "on_each_pair's_order": {"agree": 0, "disagree": 0, "too_close_to_tell": 1}, "mean_difference": 0.245, "mean_absolute_difference_as_percent_of_the_mean_size": 5.0, "mean_absolute_difference_in_changes_between_members_as_percent_of_their_mean_size": null}}}]}